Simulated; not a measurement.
{"formula": "Co3Te2Se2", "space_group": "C2/m", "property": "electric field gradients and quadrupole couplings", "method": {"name": "r²SCAN", "program": "dft", "known_error": "In our tests on 74 crystals, none a known magnet or with a U, 83 quadrupole couplings lay typically 10% from the measured ones, but small ones can be far off, and in four salts with nearly degenerate d orbitals Fe's Mössbauer splittings were mostly 1.6 to 3 times too large."}, "notes": ["The gradients are for atoms at rest. Vzz is the tensor's principal value of largest size. A coupling is the size of eQVzz/h, for the isotope's tabulated quadrupole moment Q (Stone, IAEA, INDC(NDS)-0833, 2021). A site's number counts its element's sites in the structure's order.", "Spin–orbit coupling is left out, which can move the gradients at and beside Te. In our tests it moved some heavy elements' by next to nothing, and Bi's in Bi₂Se₃ by over half.", "The gradients are those of the magnetic state, whose order, uneven filling of the orbitals or slight distortion can give a site a gradient or an asymmetry that the structure's symmetry forbids. Where it makes a site's atoms differ, the largest is given. An NQR line leaves out the hyperfine field of that order, which would split it.", "The remaining notes are on the crystal's structure and ground state.", "Without a U, r²SCAN can turn an insulating sulfide or selenide with moments into a metal, as r²SCAN did GaV₄S₈ in our tests, though most such metals had no gap in HSE06 either.", "r²SCAN can give a metal moments that are too large, or that the real one lacks, and can choose the wrong order."], "caution": "Some of these results are doubtful; see the notes after them.", "structure": {"cell": {"a": 12.206, "b": 3.792, "c": 6.382, "beta": 117.79}, "sites": [["Co", "2a", 0, 0, 0], ["Co", "4i", 0.2543, 0, 0.2308], ["Te", "4i", 0.3704, 0, 0.6928], ["Se", "4i", 0.1378, 0, 0.8155]], "relaxed_in": "r²SCAN", "starting_structure": "a calculated one from the Alexandria database"}, "values": {"sites": {"Co1": {"Vzz_1e21_V_per_m2": -4.74, "asymmetry": 0.66, "Vzz_axis": "along b", "isotope": "59Co", "quadrupole_coupling_size_MHz": 48.1, "highest_NQR_line_MHz": 9.84}, "Co2": {"Vzz_1e21_V_per_m2": 1.2, "asymmetry": 0.13, "Vzz_axis": "at 57° to its shortest bond (to Se)", "isotope": "59Co", "quadrupole_coupling_size_MHz": 12.2, "highest_NQR_line_MHz": 2.61}, "Te": {"Vzz_1e21_V_per_m2": -8.03, "asymmetry": 0.62}, "Se": {"Vzz_1e21_V_per_m2": 9.34, "asymmetry": 0.04}}}, "ground_state": {"method": "r²SCAN", "program": "dft", "energy_above_hull_meV_per_atom": 68, "magnetic_order": "antiferromagnetic"}, "notes_on_the_results": {"notes": ["By Löwdin's projections, Co1's d orbitals hold 7.83 electrons, and dxy + dx²−y² − (dxz + dyz)/2 − dz² is −0.25, with z along the axis of Vzz; Co2's d orbitals hold 7.92 electrons, and dxy + dx²−y² − (dxz + dyz)/2 − dz² is 0.00, with z along the axis of Vzz. These counts move charge from anions to cations, so they compare only between sites with like neighbours, and to about 0.03 electron. A positive imbalance makes Vzz more positive, but uneven p orbitals, which aren't counted, often outweigh it.", "At Te and Se, a coarser mesh of k-points may change the gradient by up to a quarter, or by 0.04 × 10²¹ V/m² where it is small."]}, "run_times": {"this_property": ["r²SCAN single point with electric field gradients, 2 runs (14 atoms, spin-polarised): 62 s (336 k-points) and 1.8 min (720 k-points) on 16 vCPUs (AMD EPYC).", "r²SCAN single point (14 atoms, 384 k-points, spin-polarised): 88 s on 16 vCPUs (AMD EPYC).", "Together these used 69 vCPU-minutes."]}}